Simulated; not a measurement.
{"formula": "CaAgP", "space_group": "P-62m", "property": "point defect", "of": {"defect": "Ca vacancy"}, "method": {"name": "r²SCAN supercell at one k-point, searched from several starting structures in PBEsol, corrected for its size, and set against HSE06's band edges", "program": "VASP 6.6.1, with our DFT code for the band edges and the permittivity, and pydefect 0.10.1 for the correction", "known_error": "This sort of defect wasn't checked systematically, but donors' levels deeper than 0.1 eV were 0.4 eV from measured ones on average, and anion vacancies' 0.6 eV; formation energies were 0.5 eV off for Schottky and Frenkel pairs, nearly all in halides, and a like calculation of neutral oxygen vacancies was 0.8 eV off; those tests had no host whose gap r²SCAN closes."}, "notes": ["Charges from +2 to −2 were calculated, in a supercell of 54 atoms whose images lie 10.9 Å apart. There, at one mean-value k-point, away from Γ, VASP relaxed 15 defect structures with PBEsol, and then, with r²SCAN, the best at each charge that the defect held. A relaxation stops, often at its first step in the second functional, once it is predicted to gain under 4 meV more in the first or 8 meV in the second, and that gain is counted. One that runs out of steps may have up to 50 meV left. The size correction (after Kumagai and Oba) uses a static permittivity of 18 to 25 by axis, from our DFT code's perturbation theory with r²SCAN. That functional gives this crystal next to no gap, so the permittivity is a rough one, from a coarse k-mesh that avoids the points of high symmetry.", "At a charge of 0 or above, the vacancy's holes can bond the anions around it in many ways. So further starting structures brought those anions together, or moved one towards the empty site. The most promising new structures, if any, were also relaxed in r²SCAN, and count where it finds them clearly lower. A still lower one isn't ruled out."], "caution": "Some of these results are doubtful; see the notes after them.", "values": {"host_band_gap_eV": 0.15, "stable_charges": [0, -1, -2], "transition_levels": [{"charges": "0/-1", "above_valence_band_eV": 0.02, "below_conduction_band_eV": 0.13, "kind": "shallow acceptor"}, {"charges": "-1/-2", "above_valence_band_eV": 0.09, "below_conduction_band_eV": 0.06, "kind": "shallow acceptor"}], "formation_energy_with_fermi_level_at_valence_band_top_eV": {"0": 1.12, "-1": 1.14, "-2": 1.23}, "formation_energy_with_fermi_level_in_mid_gap_eV": 1.06, "growth_for_these_energies": {"favours_the_defect": "most", "chemical_potentials_from_elements_at_0_K_eV": {"Ca": -2.33}, "in_equilibrium_with": ["elemental Ag", "solid Ca₅P₈ from the Materials Project"]}, "opposite_growth": {"chemical_potentials_from_elements_at_0_K_eV": {"Ca": -1.5}, "in_equilibrium_with": ["elemental Ag", "solid Ca₄P₃ (structure by analogy)"], "adds_to_formation_energy_eV": 0.82}}, "structure": {"cell": {"a": 7.031, "c": 4.184}, "sites": [["Ca", "3f", 0.4119, 0, 0], ["Ag", "3g", 0.7482, 0, 0.5], ["P", "1a", 0, 0, 0], ["P", "2d", "1/3", "2/3", 0.5]], "relaxed_in": "r²SCAN", "starting_structure": "a measured one from the Crystallography Open Database"}, "ground_state": {"method": "r²SCAN", "program": "our DFT code", "energy_above_hull_meV_per_atom": 0, "magnetic_order": "none"}, "notes_on_the_results": {"notes": ["Aligned by the mean electrostatic potential, HSE06's valence-band top lies 0.21 eV below r²SCAN's, and its conduction-band bottom 0.06 eV below r²SCAN's, whose gap is 0.01 eV with the supercell's settings. Since its bands meet or nearly do, r²SCAN's edges needn't be the same states as HSE06's, so whatever rests on them is rough. Unless it is said below, a deep level stays put while those edges move, so its depth changes by that edge's shift.", "The level (0/−1) is shallow: no deeper state of its hole was found by a search that began in PBEsol, and a hydrogen-like model with a calculated band mass of 0.68 free-electron masses binds it by roughly 0.023 eV. The level (−1/−2) is shallow: no deeper state of its hole was found by a search that began in PBEsol, and a hydrogen-like model with a calculated band mass of 0.68 free-electron masses binds it by roughly 0.092 eV.", "At a charge of −2, its 5 nearest P (at first 2.90 to 2.98 Å away) move about 0.05 Å outwards, and its 6 nearest Ag (at first 3.16 to 3.28 Å away) move about 0.1 Å inwards.", "With the Fermi level at the valence-band top, the formation energy is 4.71 eV at a charge of +2 and 4.31 eV at +1. By these runs those charges are never stable, and in a larger cell the defect may not keep them.", "The level (−1/−2) lies so near the conduction-band bottom that the charge −2 may not be stable. With so narrow a gap in r²SCAN the bands are far from parabolic, so the band mass is rough, and so is a shallow level's depth.", "The remaining notes are on the crystal's structure and ground state.", "The ground state's bands, in r²SCAN, touch or overlap only slightly, and that functional can close a real gap."]}, "run_times": {"this_property": ["Our DFT code, r²SCAN single point (9 atoms, 96 k-points): 9 s on 4 vCPUs (AMD EPYC).", "Our DFT code, HSE06 single point with band energies, 3 runs (9 atoms, 112 k-points): from 54 s (bands at 1 k-point) to 71 s (bands at 3 k-points) on 16 vCPUs (AMD EPYC), summing to 3.1 min.", "Our DFT code, r²SCAN single point with band energies (9 atoms, 112 k-points, bands at 4 k-points): 10 s on 4 vCPUs (AMD EPYC).", "Our DFT code, r²SCAN DFPT permittivity and Born charges with their ground state (9 atoms, 54 k-points): 4.7 min on 4 vCPUs (AMD EPYC).", "Our DFT code, r²SCAN DFPT Γ-point phonons with their ground state (9 atoms, 54 k-points): 16 min on 4 vCPUs (AMD EPYC).", "pydefect, finite-size charge corrections, 11 runs: 2 s each on 4 vCPUs (AMD EPYC), summing to 22 s.", "Its runs, timed or not, include those on the perfect crystal, and any on an element, but not those behind its hull of competing phases."]}}